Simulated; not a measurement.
{"subject": "Diffusion of C in place of Si, with one Si vacancy, along the Σ3 (112)[1-10] symmetric tilt boundary of CoSi2 (fluorite)", "series": ["Vacancies, alone or with a guest, diffusing along the Σ3 (112)[1-10] symmetric tilt boundary of CoSi2 (fluorite), in which the moving element changes", "Diffusion of C in place of Si, with one Si vacancy, along grain boundaries of CoSi2 (fluorite), in which the boundary changes"], "method": "Plane-wave PAW r²SCAN, at a cutoff of 510 eV, with no spin–orbit coupling, zero-point energy, tunnelling or entropy. The periodic cell has 198 sites and one defect, 9.2 Å from its images. Its size is fixed, as are the atoms at its second boundary, 12.1 Å away. The perfect crystal's cell has 96 sites, and meshes that are about as dense. The perfect crystal's lowest form was also relaxed in r²SCAN in a cell of 324 sites. That changes its lowest energy by -0.16 eV in r²SCAN, and the segregation energies count from there. PBEsol and RPBE take r²SCAN's change. The perfect crystal's barriers are still the smaller cell's. A learned potential proposed the defect's forms and the hops between them, some of several atoms at once, within about 4.5 Å of the boundary. An optimiser of ours then relaxed on r²SCAN's forces the forms that might be lowest, and the forms and saddles of the lowest routes, aiming at 0.03 eV/Å, on 4 k-points and with a Gaussian smearing of 0.25 eV. Those runs had no spin. It passed by those of the host's hops that the potential, corrected by the case's DFT results, put about 0.3 eV or more under their route's top. For some lesser hop it found only a path that stays under the route's top, and no saddle. Hops in which atoms pass from site to site in a ring round the cell, or that take an antisite about half its width from the rest of the defect, were left out. Each relaxed hop was traced from end to end, in steps that move no atom by more than about 1 Å, so a short one may have no points but its ends and its top. No frequencies were calculated. Each energy is a single point on 24 k-points, with a search for lower electronic states, extrapolated from a smearing of 0.15 eV. There the program solves a few k-points and interpolates to the rest, and the search's trials take a coarser mesh. The other methods are such single points on r²SCAN's deciding structures, on 24 k-points, scaled to their own volume of CoSi2: PBEsol (390 eV, lengths × 0.9993) and RPBE (390 eV, lengths × 1.0144). Lengths, charges and moments are r²SCAN's. A route is a chain of hops that carries C on without end, at least partly along the named direction, and its migration barrier is its highest point over that defect's lowest form. A guest and its vacancy or extra atom travel together, within about half the cell's width, so routes on which they part are left out. Of the host's atoms only Si was sent from site to site, so forms and routes with antisites weren't sought, though any that turned up count. They could raise or lower the barrier. Each migration barrier counts from the lowest state in its own cell, so where the boundary binds the mover it can have a higher one than the crystal and still carry more.", "known_errors": "In random cases without a gap, a second search, twice as hard and on another potential, changed the easiest direction's value by 0.03 eV on average (2% of the mean value), and by over 0.1 eV in 4 of 32, and the other direction's by 0.02 eV on average (1% of the mean value), and by over 0.1 eV in 3 of 32. In tests, mostly of metals' grain boundaries, a new search in a cell of about twice the area changed the easiest direction's value by 0.15 eV on average (8% of the mean value), and by over 0.1 eV in 7 of 12, and the other direction's by 0.13 eV on average (6% of the mean value), and by over 0.1 eV in 3 of 11. One ordered boundary or interface at 0 K isn't a real one, which is more disordered and has many routes. ", "lab_check": "Too few measurements could be compared to pass or fail our migration barriers in conducting compounds. The mean error of r²SCAN was 1.56 eV for 3 loosely measured activation energies of guests in films of TiN (205% of their size, with all of ours too high). Such measurements disagree widely, and a film may have open gaps between its grains.", "clean_boundary": {"method": "r²SCAN", "crystal": "fluorite", "sigma": 3, "disorientation_deg": 60.0, "energy_J_m2": 0.712, "excess_volume_A": 0.14, "roomiest_hole_radius_A": 2.33, "roomiest_hole_radius_in_the_bulk_A": 2.3, "repeat_in_coincidence_cells": 1, "found_by": "A search of 869 trials on interatomic potentials, ranked by the learned PET-MAD, varied the grains' slide, the boundary's number of atoms and its repeat, at the crystal's composition. r²SCAN relaxed the lowest candidates, and this is the lowest of those that ended soundly, or the simplest that ties with it."}, "doubts": ["Some of these results are doubtful; see the notes after them."], "in_the_perfect_crystal": [{"defect": "C in place of Si, with one Si vacancy", "searched": {"PET-MAD": {"starts": 109, "forms": 30, "paths": 305}, "r²SCAN": {"forms": 5, "paths": 3, "further_tops_looked_at": 7}}, "forms": [{"form": "A", "C": {"neighbours_A": {"Co": [1.89, 1.9, 1.92, 1.92], "Si": [2.28, 2.28]}, "next_atom_beyond_those_A": 3.06, "Voronoi_volume_A3": 9.6, "from_the_nearest_Si_site_A": 0.61, "Bader_charge_e": -1.03}, "emptiest_Si_site_before_it_was_emptied": {"neighbours_A": {"Co": [2.3, 2.3, 2.3, 2.3], "Si": [2.66, 2.66, 2.66, 2.66, 2.66, 2.66]}, "next_atom_beyond_those_A": 3.76, "Voronoi_volume_A3": 13.5}, "nearest_atom_to_that_site_now_A": 2.01, "C_to_that_A": 2.49, "host_atoms_well_off_their_sites": 1, "over_the_lowest_form_eV": {"r²SCAN": 0.0}}, {"form": "B", "C": {"neighbours_A": {"Co": [1.85, 1.93, 1.93, 1.94], "Si": [2.28, 2.31]}, "next_atom_beyond_those_A": 3.0, "Voronoi_volume_A3": 9.8, "from_the_nearest_Si_site_A": 0.51, "Bader_charge_e": -1.01}, "emptiest_Si_site_before_it_was_emptied": {"neighbours_A": {"Co": [2.3, 2.3, 2.3, 2.3], "Si": [2.66, 2.66, 2.66, 2.66, 2.66, 2.66]}, "next_atom_beyond_those_A": 3.76, "Voronoi_volume_A3": 13.5}, "nearest_atom_to_that_site_now_A": 2.07, "C_to_that_A": 2.59, "over_the_lowest_form_eV": {"r²SCAN": 0.14}}, {"form": "C", "C": {"neighbours_A": {"Co": [1.84, 1.89, 1.95, 1.95]}, "next_atom_beyond_those_A": 2.29, "Voronoi_volume_A3": 9.4, "from_the_nearest_Si_site_A": 0.62, "Bader_charge_e": -0.97}, "emptiest_Si_site_before_it_was_emptied": {"neighbours_A": {"Co": [2.3, 2.3, 2.3, 2.3], "Si": [2.66, 2.66, 2.66, 2.66, 2.66, 2.66]}, "next_atom_beyond_those_A": 3.76, "Voronoi_volume_A3": 13.5}, "nearest_atom_to_that_site_now_A": 2.17, "C_to_that_A": 4.35, "host_atoms_well_off_their_sites": 1, "over_the_lowest_form_eV": {"r²SCAN": 0.5}}, {"form": "D", "C": {"neighbours_A": {"Co": [1.71, 1.71]}, "next_atom_beyond_those_A": 2.99, "Voronoi_volume_A3": 14.6, "from_the_nearest_Si_site_A": 1.3, "Bader_charge_e": -0.49}, "emptiest_Si_site_before_it_was_emptied": {"neighbours_A": {"Co": [2.3, 2.3, 2.3, 2.3], "Si": [2.66, 2.66, 2.66, 2.66, 2.66, 2.66]}, "next_atom_beyond_those_A": 3.76, "Voronoi_volume_A3": 13.5}, "nearest_atom_to_that_site_now_A": 1.36, "C_to_that_A": 1.36, "over_the_lowest_form_eV": {"r²SCAN": 1.38}}], "main_hops": [{"hop": 1, "between_forms": ["B", "D"], "atoms_that_move_A": [["C", 1.28]], "C_at_the_top": {"neighbours_A": {"Co": [1.71, 1.71]}, "next_atom_beyond_those_A": 2.99, "Voronoi_volume_A3": 14.6, "Bader_charge_e": -0.49}, "top": "Its higher end, as no barrier was found between the two.", "top_over_its_two_ends_eV": {"r²SCAN": [1.24, 0.0]}, "top_over_the_lowest_form_eV": {"r²SCAN": 1.38}}, {"hop": 2, "between_forms": ["one that isn't listed", "C"], "atoms_that_move_A": [["Si", 2.64]], "Si_at_the_top": {"neighbours_A": {"Co": [2.23, 2.34]}, "next_atom_beyond_those_A": 2.61, "Voronoi_volume_A3": 16.0, "Bader_charge_e": 0.21}, "top_over_the_lowest_form_eV": {"r²SCAN": 1.49}}, {"hop": 3, "between_forms": ["C", "B"], "atoms_that_move_A": [["Si", 2.54]], "Si_at_the_top": {"neighbours_A": {"Co": [2.17, 2.17]}, "next_atom_beyond_those_A": 2.53, "Voronoi_volume_A3": 15.8, "Bader_charge_e": 0.55}, "top_over_its_two_ends_eV": {"r²SCAN": [1.03, 1.39]}, "top_over_the_lowest_form_eV": {"r²SCAN": 1.53}}], "lowest_route_in_any_direction": {"hops_in_a_repeat": 18, "repeat_A": 5.32, "highest_hop": 3, "migration_barrier_eV": {"r²SCAN": 1.53, "PBEsol": 1.37, "RPBE": 1.31}}}], "at_the_boundary": [{"defect": "C in place of Si, with one Si vacancy", "searched": {"PET-MAD": {"starts": 679, "forms": 464, "paths": 819}, "r²SCAN": {"forms": 30, "paths": 18, "further_tops_looked_at": 20}}, "forms": [{"form": "A", "C": {"height_A": 1.56, "neighbours_A": {"Co": [1.87, 1.92, 1.97, 2.0]}, "next_atom_beyond_those_A": 2.29, "Voronoi_volume_A3": 10.0, "from_the_nearest_Si_site_A": 0.4, "Bader_charge_e": -0.95}, "emptiest_Si_site_before_it_was_emptied": {"height_A": 1.17, "neighbours_A": {"Co": [2.22, 2.31, 2.34, 2.34], "Si": [2.52, 2.56, 2.56, 2.6]}, "next_atom_beyond_those_A": 3.01, "Voronoi_volume_A3": 13.7}, "nearest_atom_to_that_site_now_A": 1.93, "C_to_that_A": 3.71, "over_the_lowest_form_eV": {"r²SCAN": 0.0}}, {"form": "B", "C": {"height_A": 1.57, "neighbours_A": {"Co": [1.88, 1.92, 1.96, 1.97], "Si": [2.26, 2.4, 2.47]}, "next_atom_beyond_those_A": 3.02, "Voronoi_volume_A3": 9.9, "from_the_nearest_Si_site_A": 0.4, "Bader_charge_e": -0.96}, "emptiest_Si_site_before_it_was_emptied": {"height_A": 1.28, "neighbours_A": {"Co": [2.26, 2.37, 2.41, 2.41, 3.0], "Si": [2.52, 2.6, 2.6, 2.6, 2.6, 2.71]}, "next_atom_beyond_those_A": 3.62, "Voronoi_volume_A3": 13.2}, "nearest_atom_to_that_site_now_A": 2.14, "C_to_that_A": 4.78, "over_the_lowest_form_eV": {"r²SCAN": 0.07}}, {"form": "C", "C": {"height_A": 0.71, "neighbours_A": {"Si": [1.86, 1.9, 1.94], "Co": [1.92]}, "next_atom_beyond_those_A": 2.79, "Voronoi_volume_A3": 11.6, "from_the_nearest_Si_site_A": 1.76, "Bader_charge_e": -2.27, "moment_muB": 0.02}, "emptiest_Si_site_before_it_was_emptied": {"height_A": 1.17, "neighbours_A": {"Co": [2.22, 2.31, 2.34, 2.34], "Si": [2.52, 2.56, 2.56, 2.6]}, "next_atom_beyond_those_A": 3.01, "Voronoi_volume_A3": 13.7}, "nearest_atom_to_that_site_now_A": 1.03, "C_to_that_A": 2.44, "host_atoms_well_off_their_sites": 1, "over_the_lowest_form_eV": {"r²SCAN": 0.92}}, {"form": "D", "C": {"height_A": 0.16, "neighbours_A": {"Co": [1.9, 1.94, 2.0], "Si": [2.18]}, "next_atom_beyond_those_A": 2.69, "Voronoi_volume_A3": 13.2, "from_the_nearest_Si_site_A": 0.19, "Bader_charge_e": -0.92}, "emptiest_Si_site_before_it_was_emptied": {"height_A": 1.17, "neighbours_A": {"Co": [2.22, 2.31, 2.34, 2.34], "Si": [2.52, 2.56, 2.56, 2.6]}, "next_atom_beyond_those_A": 3.01, "Voronoi_volume_A3": 13.7}, "nearest_atom_to_that_site_now_A": 1.95, "C_to_that_A": 3.46, "over_the_lowest_form_eV": {"r²SCAN": 0.96}}, {"form": "E", "C": {"height_A": 1.41, "neighbours_A": {"Co": [1.91, 1.93, 2.02], "Si": [2.02, 2.03]}, "next_atom_beyond_those_A": 2.66, "Voronoi_volume_A3": 10.9, "from_the_nearest_Si_site_A": 0.86, "Bader_charge_e": -1.46}, "emptiest_Si_site_before_it_was_emptied": {"height_A": 1.28, "neighbours_A": {"Co": [2.26, 2.37, 2.41, 2.41, 3.0], "Si": [2.52, 2.6, 2.6, 2.6, 2.6, 2.71]}, "next_atom_beyond_those_A": 3.62, "Voronoi_volume_A3": 13.2}, "nearest_atom_to_that_site_now_A": 2.28, "C_to_that_A": 2.91, "over_the_lowest_form_eV": {"r²SCAN": 1.1}}, {"form": "F", "C": {"height_A": 0.64, "neighbours_A": {"Co": [1.91, 1.92, 1.93], "Si": [2.08]}, "next_atom_beyond_those_A": 2.58, "Voronoi_volume_A3": 12.5, "from_the_nearest_Si_site_A": 1.11, "Bader_charge_e": -0.99}, "emptiest_Si_site_before_it_was_emptied": {"height_A": 0.15, "neighbours_A": {"Co": [2.31, 2.31, 2.36, 2.36, 2.39], "Si": [2.6, 2.6, 2.62, 2.77]}, "next_atom_beyond_those_A": 3.01, "Voronoi_volume_A3": 13.2}, "nearest_atom_to_that_site_now_A": 2.26, "C_to_that_A": 2.33, "over_the_lowest_form_eV": {"r²SCAN": 1.46}}, {"form": "G", "C": {"height_A": 0.49, "neighbours_A": {"Co": [1.85, 1.92, 2.05, 2.14], "Si": [2.19]}, "next_atom_beyond_those_A": 2.86, "Voronoi_volume_A3": 11.4, "from_the_nearest_Si_site_A": 0.78, "Bader_charge_e": -0.92}, "emptiest_Si_site_before_it_was_emptied": {"height_A": 0.97, "neighbours_A": {"Co": [2.28, 2.29, 2.29, 2.73], "Si": [2.42, 2.7, 2.72, 2.72, 2.76, 2.76]}, "next_atom_beyond_those_A": 3.43, "Voronoi_volume_A3": 14.1}, "nearest_atom_to_that_site_now_A": 2.24, "C_to_that_A": 3.02, "over_the_lowest_form_eV": {"r²SCAN": 1.49}}, {"form": "H", "C": {"height_A": 0.04, "neighbours_A": {"Si": [1.96, 2.05, 2.3], "Co": [2.1, 2.22, 2.35]}, "next_atom_beyond_those_A": 2.94, "Voronoi_volume_A3": 11.8, "from_the_nearest_Si_site_A": 0.76, "Bader_charge_e": -1.71}, "emptiest_Si_site_before_it_was_emptied": {"height_A": 0.0, "neighbours_A": {"Co": [2.22, 2.25, 2.4], "Si": [2.5, 2.6, 2.6, 2.76, 2.76]}, "next_atom_beyond_those_A": 3.14, "Voronoi_volume_A3": 15.8}, "nearest_atom_to_that_site_now_A": 2.31, "C_to_that_A": 3.07, "host_atoms_well_off_their_sites": 1, "over_the_lowest_form_eV": {"r²SCAN": 2.03}}], "main_hops": [{"hop": 1, "between_forms": ["one that isn't listed", "one that isn't listed"], "atoms_that_move_A": [["C", 2.57], ["Co", 1.69]], "C_at_the_top": {"height_A": 0.11, "neighbours_A": {"Co": [1.75], "Si": [1.81, 1.92]}, "next_atom_beyond_those_A": 2.51, "Voronoi_volume_A3": 12.7, "Bader_charge_e": -1.78}, "top_over_the_lowest_form_eV": {"r²SCAN": 1.36}}, {"hop": 2, "between_forms": ["E", "C"], "atoms_that_move_A": [["Si", 2.33], ["Co", 1.55], ["C", 1.13]], "C_at_the_top": {"height_A": 1.16, "neighbours_A": {"Si": [1.8, 1.87, 1.88], "Co": [1.96]}, "next_atom_beyond_those_A": 2.64, "Voronoi_volume_A3": 11.3, "Bader_charge_e": -2.36}, "top_over_its_two_ends_eV": {"r²SCAN": [0.38, 0.56]}, "top_over_the_lowest_form_eV": {"r²SCAN": 1.48}}, {"hop": 3, "between_forms": ["F", "G"], "atoms_that_move_A": [["C", 1.95], ["Co", 0.82]], "C_at_the_top": {"height_A": 0.36, "neighbours_A": {"Co": [1.81, 1.86], "Si": [1.88]}, "next_atom_beyond_those_A": 2.53, "Voronoi_volume_A3": 13.2, "Bader_charge_e": -1.18}, "top_over_its_two_ends_eV": {"r²SCAN": [0.64, 0.62]}, "top_over_the_lowest_form_eV": {"r²SCAN": 2.11}}, {"hop": 4, "between_forms": ["one that isn't listed", "G"], "atoms_that_move_A": [["Si", 3.15]], "Si_at_the_top": {"height_A": 0.33, "neighbours_A": {"Co": [2.17, 2.44, 2.52], "Si": [2.25]}, "next_atom_beyond_those_A": 2.78, "Voronoi_volume_A3": 16.2, "Bader_charge_e": 0.26}, "top_over_the_lowest_form_eV": {"r²SCAN": 2.36}}, {"hop": 5, "between_forms": ["D", "H"], "atoms_that_move_A": [["Si", 2.56]], "Si_at_the_top": {"height_A": 0.21, "neighbours_A": {"C": [1.93], "Co": [2.23, 2.42], "Si": [2.41]}, "next_atom_beyond_those_A": 2.64, "Voronoi_volume_A3": 14.5, "Bader_charge_e": 0.97}, "top_over_its_two_ends_eV": {"r²SCAN": [1.47, 0.4]}, "top_over_the_lowest_form_eV": {"r²SCAN": 2.42}}], "lowest_route_along_[1-10]": {"hops_in_a_repeat": 17, "repeat_A": {"[1-10]": 3.76, "[11-1]": 0.0}, "highest_hop": 2, "migration_barrier_eV": {"r²SCAN": 1.48, "PBEsol": 1.74, "RPBE": 1.09}}, "lowest_route_along_[11-1]": {"hops_in_a_repeat": 22, "repeat_A": {"[1-10]": 0.0, "[11-1]": 9.21}, "highest_hop": 5, "migration_barrier_eV": {"r²SCAN": 2.42, "PBEsol": 2.47, "RPBE": 2.12}}}], "result": {"in the perfect crystal": {"migration_barrier_eV": {"r²SCAN": 1.53, "PBEsol": 1.37, "RPBE": 1.31}}, "along [1-10]": {"migration_barrier_eV": {"r²SCAN": 1.48, "PBEsol": 1.74, "RPBE": 1.09}}, "along [11-1]": {"migration_barrier_eV": {"r²SCAN": 2.42, "PBEsol": 2.47, "RPBE": 2.12}}, "segregation_energy_eV_negative_if_bound": {"r²SCAN": -1.08, "PBEsol": -1.11, "RPBE": -0.82}, "easiest_top_over_the_lowest_state_in_the_perfect_crystal_eV": {"r²SCAN": 0.4, "PBEsol": 0.62, "RPBE": 0.27}, "easiest_direction_less_the_perfect_crystal_eV": {"r²SCAN": -0.06, "PBEsol": 0.37, "RPBE": -0.22}, "agreement": "The methods disagree on the sign. In r²SCAN and RPBE the migration barrier is lower along the boundary. In PBEsol the migration barrier is higher along the boundary. They span 0.59 eV, or 159% of the largest.", "with_the_segregation_energy_counted": {"about": "That difference plus the segregation energy is the change in the activation energy of the flux that this defect carries, while it's dilute and in equilibrium with the perfect crystal. A strongly bound one soon fills its sites, and then gains less. Another defect may carry more.", "easiest_direction_less_the_perfect_crystal_eV": {"r²SCAN": -1.13, "PBEsol": -0.74, "RPBE": -1.03}, "agreement": "The methods agree on the sign. In r²SCAN, PBEsol and RPBE that flux has a lower activation energy along the boundary. They span 0.39 eV, or 35% of the largest."}, "log10_rates": {"about": "The common logarithm of (kT/h) exp(−E/kT), per second, with that migration barrier as E. The prefactor is assumed, and entropies and correlation are left out, so it may be off by a few powers of ten. It's for a defect that is already there.", "at_100_C": {"easiest direction": {"r²SCAN": -7.1, "PBEsol": -10.6, "RPBE": -1.8, "spread": 8.8}, "perfect crystal": {"r²SCAN": -7.8, "PBEsol": -5.6, "RPBE": -4.8, "spread": 3.0}}, "at_400_C": {"easiest direction": {"r²SCAN": 2.1, "PBEsol": 0.1, "RPBE": 5.0, "spread": 4.9}, "perfect crystal": {"r²SCAN": 1.7, "PBEsol": 2.9, "RPBE": 3.3, "spread": 1.6}}}}, "structures": {"of": "C in place of Si, with one Si vacancy, at the boundary, relaxed in r²SCAN", "cell_A": [[11.276, 0.0, 0.0], [0.0, 9.2068, 0.0], [0.0, 0.0, 24.1439]], "boundary_at_z_A": 12.07, "symbols": "Co Co Co Co Co Co Co Co Co Si Si Si Si Si Si Si Si Si Si Si Si Si Si Si Si Si Si Co Co Co Co Co Co Co Co Co Co Co Co Co Co Co Co Co Co Co Co Co Co Co Co Co Co Co Co Co Co Co Co Co Co Co Co Co Co Co Co Co Co Co Co Co Co Co Co Co Co Co Co Co Co Co Co Co Si Si Si Si Si Si Si Si Si Si Si Si Si Si Si Si Si Si Si Si Si Si Si Si Si Si Si Si Si Si Si Si Si Si Si Si Si Si Si Si Si Si Si Si Si Si Si Si Si Si Si Si Si Si Si Si Si Si Si Si Si Si Si Si Si Si Si Si Si Si Si Si Si Si Si Si Si Si Si Si Si Si Si Si Si Si Si Si Si Si Si Si Si Si Si Si Si Si Si Si Si Si Si Si Si Si Si Si Si Si Si Si C", "lowest_form_A": [[0.94, 4.94, 1.14], [0.94, 4.34, 22.95], [2.82, 7.7, 24.0], [4.7, 4.94, 1.14], [4.7, 4.34, 22.95], [6.58, 7.7, 24.0], [8.46, 4.94, 1.14], [8.46, 4.34, 22.95], [10.34, 7.7, 24.0], [0.94, 2.66, 0.97], [0.94, 7.25, 1.17], [0.94, 2.05, 22.77], [0.94, 6.71, 22.86], [2.82, 5.31, 23.99], [2.82, 0.88, 24.14], [4.7, 2.66, 0.97], [4.7, 7.25, 1.17], [4.7, 2.05, 22.77], [4.7, 6.71, 22.86], [6.58, 5.31, 23.99], [6.58, 0.88, 24.14], [8.46, 2.66, 0.97], [8.46, 7.25, 1.17], [8.46, 2.05, 22.77], [8.46, 6.71, 22.86], [10.34, 5.31, 23.99], [10.34, 0.88, 24.14], [2.82, 1.85, 2.01], [0.94, 8.05, 3.25], [2.82, 4.94, 4.36], [0.93, 1.88, 5.38], [2.82, 8.02, 6.51], [0.93, 4.95, 7.6], [2.81, 1.89, 8.67], [0.92, 8.04, 9.8], [2.78, 4.97, 10.91], [1.47, 1.63, 12.28], [2.83, 3.73, 13.11], [0.97, 7.24, 14.01], [2.84, 1.1, 15.34], [0.94, 4.21, 16.37], [2.82, 7.3, 17.39], [0.94, 1.17, 18.6], [2.82, 4.23, 19.67], [0.94, 7.31, 20.68], [2.82, 1.17, 21.91], [6.58, 1.85, 2.01], [4.7, 8.05, 3.25], [6.58, 4.94, 4.36], [4.71, 1.89, 5.4], [6.58, 8.03, 6.52], [4.7, 4.95, 7.62], [6.56, 1.88, 8.81], [4.7, 8.03, 9.79], [6.55, 4.93, 10.9], [4.28, 1.76, 12.2], [6.54, 3.88, 13.17], [4.67, 7.24, 13.98], [6.57, 1.22, 15.17], [4.67, 4.26, 16.39], [6.57, 7.34, 17.34], [4.73, 1.18, 18.56], [6.58, 4.25, 19.65], [4.7, 7.32, 20.67], [6.58, 1.17, 21.91], [10.33, 1.85, 2.01], [8.45, 8.06, 3.25], [10.33, 4.94, 4.36], [8.45, 1.89, 5.42], [10.33, 8.02, 6.52], [8.44, 4.94, 7.62], [10.35, 1.86, 8.75], [8.44, 8.01, 9.8], [10.36, 4.92, 10.88], [8.58, 1.75, 12.11], [10.25, 4.11, 13.18], [8.42, 7.29, 14.0], [10.38, 1.07, 15.31], [8.46, 4.25, 16.39], [10.34, 7.3, 17.38], [8.44, 1.18, 18.55], [10.34, 4.24, 19.66], [8.46, 7.32, 20.66], [10.33, 1.17, 21.91], [2.82, 8.72, 2.1], [2.82, 4.17, 2.22], [0.94, 1.13, 3.22], [0.94, 5.71, 3.27], [2.82, 2.62, 4.28], [2.82, 7.25, 4.35], [0.93, 8.79, 5.43], [0.93, 4.18, 5.43], [2.82, 1.12, 6.49], [2.82, 5.72, 6.52], [0.92, 2.63, 7.58], [0.93, 7.26, 7.6], [2.81, 8.8, 8.65], [2.81, 4.21, 8.67], [0.97, 1.11, 9.85], [0.92, 5.7, 9.74], [2.82, 7.22, 10.7], [2.82, 2.67, 10.73], [0.91, 3.95, 11.88], [1.17, 8.48, 12.02], [2.81, 6.27, 12.98], [1.01, 0.34, 14.25], [0.93, 4.92, 14.23], [2.84, 8.01, 15.21], [2.82, 3.4, 15.35], [0.95, 6.53, 16.29], [0.95, 1.9, 16.44], [2.83, 0.39, 17.51], [2.8, 5.0, 17.48], [0.94, 8.06, 18.5], [0.94, 3.48, 18.56], [2.82, 6.54, 19.58], [2.83, 1.94, 19.67], [0.94, 0.42, 20.73], [0.94, 5.02, 20.73], [2.82, 8.09, 21.71], [2.82, 3.57, 21.83], [6.58, 8.72, 2.1], [6.58, 4.18, 2.22], [4.7, 1.14, 3.22], [4.7, 5.71, 3.27], [6.58, 2.62, 4.28], [6.58, 7.25, 4.36], [4.7, 8.79, 5.43], [4.7, 4.18, 5.44], [6.57, 1.14, 6.56], [6.57, 5.72, 6.52], [4.71, 2.63, 7.6], [4.7, 7.26, 7.6], [6.57, 8.79, 8.68], [6.57, 4.17, 8.72], [4.67, 1.11, 9.87], [4.69, 5.69, 9.75], [6.55, 7.22, 10.77], [6.53, 2.46, 11.07], [4.68, 4.03, 11.81], [4.51, 8.54, 12.0], [6.56, 6.28, 13.03], [4.68, 0.42, 14.17], [4.68, 4.92, 14.23], [6.55, 8.09, 15.14], [6.57, 3.47, 15.38], [4.7, 6.56, 16.27], [4.72, 1.94, 16.41], [6.58, 0.43, 17.36], [6.57, 5.02, 17.46], [4.71, 8.08, 18.48], [4.7, 3.49, 18.56], [6.58, 6.56, 19.55], [6.58, 1.95, 19.66], [4.71, 0.42, 20.71], [4.7, 5.03, 20.73], [6.58, 8.09, 21.7], [6.58, 3.57, 21.82], [10.33, 8.72, 2.1], [10.34, 4.18, 2.22], [8.45, 1.14, 3.23], [8.45, 5.72, 3.27], [10.32, 2.62, 4.28], [10.33, 7.25, 4.35], [8.45, 8.79, 5.43], [8.45, 4.18, 5.44], [10.34, 1.12, 6.53], [10.32, 5.72, 6.52], [8.44, 2.62, 7.64], [8.45, 7.25, 7.61], [10.32, 8.78, 8.67], [10.32, 4.18, 8.68], [8.45, 1.1, 9.86], [8.45, 5.68, 9.76], [10.34, 7.22, 10.75], [10.3, 2.58, 10.85], [8.41, 4.04, 11.8], [8.46, 8.51, 12.01], [10.32, 6.42, 13.03], [10.6, 1.85, 13.25], [8.47, 0.43, 14.16], [8.4, 4.97, 14.24], [10.33, 7.99, 15.17], [10.33, 3.42, 15.34], [8.45, 6.56, 16.27], [8.47, 1.93, 16.37], [10.34, 0.4, 17.5], [10.34, 5.0, 17.46], [8.45, 8.07, 18.48], [8.46, 3.48, 18.56], [10.34, 6.54, 19.57], [10.33, 1.94, 19.67], [8.45, 0.42, 20.7], [8.46, 5.03, 20.72], [10.34, 8.09, 21.7], [10.34, 3.57, 21.82], [2.88, 1.88, 13.63]], "top_of_the_easiest_route_A": [[0.94, 4.94, 1.14], [0.94, 4.34, 22.95], [2.82, 7.7, 24.0], [4.7, 4.94, 1.14], [4.7, 4.34, 22.95], [6.58, 7.7, 24.0], [8.46, 4.94, 1.14], [8.46, 4.34, 22.95], [10.34, 7.7, 24.0], [0.94, 2.66, 0.97], [0.94, 7.25, 1.17], [0.94, 2.05, 22.77], [0.94, 6.71, 22.86], [2.82, 5.31, 23.99], [2.82, 0.88, 24.14], [4.7, 2.66, 0.97], [4.7, 7.25, 1.17], [4.7, 2.05, 22.77], [4.7, 6.71, 22.86], [6.58, 5.31, 23.99], [6.58, 0.88, 24.14], [8.46, 2.66, 0.97], [8.46, 7.25, 1.17], [8.46, 2.05, 22.77], [8.46, 6.71, 22.86], [10.34, 5.31, 23.99], [10.34, 0.88, 24.14], [2.82, 1.86, 2.0], [0.95, 8.06, 3.25], [2.83, 4.96, 4.36], [0.98, 1.9, 5.38], [2.82, 8.06, 6.56], [0.94, 5.0, 7.61], [2.85, 1.95, 8.76], [0.92, 8.05, 9.89], [2.74, 4.88, 10.92], [0.64, 1.27, 11.82], [2.88, 3.9, 13.16], [0.94, 7.2, 14.09], [2.81, 1.15, 15.24], [0.93, 4.21, 16.44], [2.81, 7.3, 17.41], [0.95, 1.15, 18.57], [2.81, 4.22, 19.68], [0.94, 7.31, 20.68], [2.82, 1.16, 21.91], [6.58, 1.86, 2.0], [4.7, 8.06, 3.26], [6.58, 4.95, 4.35], [4.7, 1.9, 5.38], [6.59, 8.03, 6.54], [4.7, 4.98, 7.62], [6.64, 1.87, 8.52], [4.71, 8.01, 9.86], [6.64, 4.96, 10.88], [4.69, 1.62, 12.79], [6.45, 3.98, 13.13], [4.67, 7.16, 14.07], [6.52, 1.16, 15.14], [4.69, 4.22, 16.44], [6.56, 7.31, 17.4], [4.69, 1.15, 18.56], [6.57, 4.23, 19.67], [4.69, 7.31, 20.68], [6.58, 1.16, 21.91], [10.34, 1.85, 2.0], [8.46, 8.06, 3.25], [10.34, 4.95, 4.34], [8.46, 1.89, 5.33], [10.35, 8.02, 6.52], [8.47, 5.0, 7.58], [10.38, 1.9, 8.51], [8.49, 8.1, 9.9], [10.26, 4.82, 10.88], [8.78, 1.18, 11.85], [10.3, 4.21, 13.29], [8.42, 7.22, 14.11], [10.31, 1.08, 15.34], [8.42, 4.2, 16.42], [10.32, 7.29, 17.43], [8.42, 1.16, 18.55], [10.33, 4.22, 19.68], [8.45, 7.31, 20.68], [10.33, 1.16, 21.9], [2.82, 8.73, 2.1], [2.82, 4.19, 2.22], [0.95, 1.14, 3.2], [0.95, 5.73, 3.27], [2.84, 2.64, 4.26], [2.82, 7.28, 4.38], [0.96, 8.8, 5.42], [0.95, 4.21, 5.43], [2.84, 1.16, 6.54], [2.82, 5.75, 6.53], [1.0, 2.7, 7.55], [0.94, 7.28, 7.64], [2.83, 8.8, 8.72], [2.8, 4.24, 8.7], [0.94, 1.12, 9.59], [0.91, 5.64, 9.79], [2.83, 7.16, 10.77], [0.81, 3.82, 11.96], [0.93, 8.2, 12.13], [2.81, 6.26, 13.05], [2.6, 2.27, 11.46], [0.93, 0.4, 14.15], [0.99, 4.89, 14.27], [2.77, 8.0, 15.24], [2.81, 3.42, 15.37], [0.92, 6.51, 16.34], [0.93, 1.9, 16.4], [2.81, 0.4, 17.42], [2.81, 4.99, 17.49], [0.94, 8.06, 18.51], [0.93, 3.45, 18.59], [2.81, 6.53, 19.6], [2.82, 1.93, 19.67], [0.94, 0.41, 20.72], [0.93, 5.01, 20.73], [2.82, 8.09, 21.71], [2.82, 3.56, 21.84], [6.58, 8.72, 2.09], [6.58, 4.18, 2.21], [4.7, 1.14, 3.21], [4.7, 5.73, 3.27], [6.57, 2.64, 4.25], [6.58, 7.26, 4.36], [4.7, 8.8, 5.43], [4.7, 4.21, 5.44], [6.6, 1.12, 6.41], [6.57, 5.72, 6.52], [4.71, 2.68, 7.56], [4.71, 7.27, 7.63], [6.62, 8.77, 8.68], [6.59, 4.17, 8.71], [4.82, 1.03, 9.52], [4.7, 5.65, 9.8], [6.58, 7.18, 10.75], [6.88, 1.74, 12.86], [4.75, 3.8, 11.59], [4.73, 8.48, 12.11], [6.54, 6.33, 13.05], [4.63, 0.16, 14.4], [4.67, 4.88, 14.26], [6.56, 7.99, 15.23], [6.56, 3.44, 15.35], [4.68, 6.5, 16.32], [4.69, 1.92, 16.4], [6.56, 0.4, 17.4], [6.56, 5.0, 17.49], [4.68, 8.07, 18.5], [4.69, 3.46, 18.59], [6.57, 6.54, 19.59], [6.56, 1.93, 19.67], [4.7, 0.42, 20.71], [4.69, 5.02, 20.73], [6.58, 8.09, 21.71], [6.58, 3.56, 21.84], [10.34, 8.72, 2.09], [10.34, 4.18, 2.2], [8.46, 1.14, 3.18], [8.46, 5.72, 3.27], [10.36, 2.63, 4.25], [10.34, 7.26, 4.34], [8.46, 8.79, 5.42], [8.46, 4.2, 5.4], [10.35, 1.11, 6.39], [10.35, 5.73, 6.49], [8.49, 2.7, 7.49], [8.48, 7.28, 7.63], [10.34, 8.8, 8.64], [10.33, 4.18, 8.64], [8.47, 1.16, 9.57], [8.45, 5.68, 9.73], [10.34, 7.11, 10.72], [10.31, 2.5, 10.67], [8.43, 3.63, 11.98], [8.5, 8.15, 12.14], [10.31, 6.45, 13.04], [10.34, 1.94, 13.3], [8.49, 0.35, 14.18], [8.36, 4.9, 14.25], [10.34, 7.99, 15.24], [10.32, 3.43, 15.39], [8.45, 6.51, 16.34], [8.41, 1.9, 16.37], [10.33, 0.38, 17.51], [10.31, 4.98, 17.49], [8.44, 8.06, 18.5], [8.45, 3.46, 18.58], [10.33, 6.52, 19.6], [10.32, 1.92, 19.66], [8.45, 0.42, 20.71], [8.45, 5.02, 20.73], [10.33, 8.09, 21.71], [10.34, 3.56, 21.84], [4.37, 2.08, 10.91]]}, "notes_on_the_results": {"doubts": ["For C in place of Si, with one Si vacancy, at the boundary: its route along [1-10] passes a form with an atom on another element's site, and such routes weren't sought systematically."]}, "run_times": ["search for forms and paths on the learned potential PET-MAD (197 atoms): 17,275 s on 16 vCPUs (AMD EPYC).", "r²SCAN relaxations of forms, paths and saddles in the DFT code, 15 runs (197 atoms): 16 to 285 s each on one H100.", "force constants on the learned potential PET-MAD, from which DFT's optimiser starts, 12 runs (197 atoms): 56 to 483 s each on 8 vCPUs (AMD EPYC, Intel Xeon).", "search for forms and paths on the learned potential PET-MAD, 11 runs (95 to 197 atoms): 4 to 3,120 s each on 8 vCPUs (AMD EPYC, Intel Xeon).", "r²SCAN single point, with a search for lower electronic states, in the DFT code, 16 runs (197 to 324 atoms): 42 to 120 s each on one H100.", "PBEsol stresses of the perfect crystal, for its lattice, in the DFT code (3 atoms): 6 s on 16 vCPUs (AMD EPYC).", "PBEsol single point, with a search for lower electronic states, in the DFT code, 4 runs (197 atoms): 24 to 30 s each on one H100.", "RPBE stresses of the perfect crystal, for its lattice, in the DFT code (3 atoms): 6 s on 16 vCPUs (AMD EPYC).", "RPBE single point, with a search for lower electronic states, in the DFT code, 4 runs (197 atoms): 26 to 31 s each on one H100.", "PBEsol single point, with a search for lower electronic states, in the DFT code (198 atoms): 27 s on one H200.", "RPBE single point, with a search for lower electronic states, in the DFT code (198 atoms): 28 s on one H200.", "r²SCAN relaxations of forms, paths and saddles in the DFT code, 9 runs (95 atoms): 313 to 1,087 s each on 8 vCPUs (AMD EPYC, AMD EPYC 9755, Intel Xeon, Intel Xeon Platinum 8259CL).", "r²SCAN single point, with a search for lower electronic states, in the DFT code, 8 runs (95 to 96 atoms): 340 to 877 s each on 8 vCPUs (AMD EPYC, AMD EPYC 9755, Intel Xeon).", "PBEsol single point, with a search for lower electronic states, in the DFT code, 4 runs (95 to 96 atoms): 149 to 265 s each on 8 vCPUs (AMD EPYC, AMD EPYC 9755).", "RPBE single point, with a search for lower electronic states, in the DFT code, 4 runs (95 to 96 atoms): 137 to 241 s each on 8 vCPUs (AMD EPYC).", "r²SCAN relaxation (95 atoms): 92 s on 8 vCPUs (AMD EPYC 9755).", "r²SCAN relaxation (323 atoms): 13 s on one H100."]}